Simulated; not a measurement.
{"formula": "YAg2ScSe4", "space_group": "P2/m", "property": "elastic stiffness", "method": {"name": "r²SCAN, from the stresses under strains of about 1% with the atoms relaxed, at 0 K", "program": "dft", "known_error": "In our tests of r²SCAN on semiconductors and insulators without moments, the bulk modulus was typically 6% from the measured one (167 crystals), and the shear modulus 4%, mostly too high (57)."}, "notes": ["The constants are the independent ones, in Voigt's notation, with x along a and y in the plane of a and b.", "The first three moduli are a polycrystal's, as Hill's means of Reuss's and Voigt's bounds, and they give the sound speeds and the Debye temperature. The hydrostatic bulk modulus is a single crystal's, in the limit of zero pressure. The minimum conductivity is Cahill's estimate of what vibrations alone would carry in the same solid fully disordered, at high temperature, and isn't the crystal's.", "An elastically stable crystal can still have unstable vibrations.", "The remaining notes are on the crystal's structure and ground state.", "r²SCAN puts Cu's and Ag's filled d levels too high, so such a compound's gap is typically 0.6 to 1.1 eV too narrow, and can close."], "caution": "Some of these results are doubtful; see the notes after them.", "values": {"bulk_modulus_GPa": 64.4, "shear_modulus_GPa": 16.1, "young_modulus_GPa": 44.5, "poisson_ratio": 0.38, "elastically_stable": true, "elastic_constants_GPa": {"C11": 74.0, "C12": 45.9, "C13": 54.5, "C22": 118, "C23": 47.6, "C33": 102, "C44": 32.4, "C55": 15.5, "C66": 7.9, "C15": 5.1, "C25": 2.9, "C35": -14.1, "C46": -8.5}, "density_g_per_cm3": 5.97, "hydrostatic_bulk_modulus_GPa": 63.2, "bulk_modulus_bounds_GPa": [63.2, 65.6], "shear_modulus_bounds_GPa": [11.2, 20.9], "universal_anisotropy_index": 4.4, "bulk_over_shear_modulus": 4.01, "young_moduli_along_x_y_z_GPa": [31.7, 85.5, 39.2], "linear_compressibilities_along_x_y_z_per_TPa": [8.89, 3.73, 3.2], "longitudinal_sound_speed_km_per_s": 3.79, "transverse_sound_speed_km_per_s": 1.64, "mean_sound_speed_km_per_s": 1.85, "debye_temperature_K": 194, "minimum_lattice_thermal_conductivity_W_per_m_K": 0.48}, "structure": {"cell": {"a": 6.958, "b": 4.046, "c": 7.006, "beta": 110.24}, "sites": [["Ag", "1a", 0, 0, 0], ["Ag", "1f", 0, 0.5, 0.5], ["Y", "1e", 0.5, 0.5, 0], ["Sc", "1g", 0.5, 0, 0.5], ["Se", "2m", 0.2606, 0, 0.7401], ["Se", "2n", 0.2645, 0.5, 0.2625]], "relaxed_in": "r²SCAN", "starting_structure": "a calculated one from the Alexandria database"}, "ground_state": {"method": "r²SCAN", "program": "dft", "energy_above_hull_meV_per_atom": 49, "magnetic_order": "none"}, "notes_on_the_results": {"notes": ["The crystal is so anisotropic that its polycrystal's shear modulus, and what follows from that, is only a rough guide."]}, "run_times": {"this_property": ["r²SCAN relaxation in a fixed cell for the elastic constants, 9 runs (8 atoms, 96 k-points): from 9 s (3 steps) to 14 s (4 steps) on 16 vCPUs (AMD EPYC), summing to 97 s."]}}